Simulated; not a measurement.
{"material": "amorphous Si₀.₆Ca₀.₄O₁.₆ on GaP", "family": "amorphous insulators on silicon, germanium and other cubic channels", "design": {"channel": "GaP", "host": "Si", "guest": "Ca", "share": 0.4, "nitrogen": 0}, "what": "one periodic stack of amorphous Si₀.₆Ca₀.₄O₁.₆ and GaP(001), with two interfaces", "formula": "Ca20Ga48O92P40Si30", "method": "A stack is periodic, with two abrupt interfaces on GaP(001), and has no native oxide, interlayer, hydrogen or fixed charge. Both of the channel's faces end in Ga. The insulator has just enough extra anions to take the electrons of the faces' cut bonds. The insulator was melted and quenched between the faces by the learned potential PET-MAD, with every mass set to 25 u, under restraints that keep the channel whole, its back bonds free of anions, the anions apart and the film unpolarised. Then r²SCAN relaxed it for up to about eight steps at one k-point, with the channel's inner planes held, and lined up the two sides by the potentials at their atoms. The insulator's edges are medians over 6 cells of the glass alone, which PET-MAD quenched and r²SCAN relaxed. They are from PBE0 with 1/ε∞ of exact exchange, in one snapshot of PET-MAD's zero-point and 300 K vibrations. The channel's edges are HSE06's at r²SCAN's lattice, with the valence edge raised as spin–orbit coupling raises r²SCAN's. The code is our DFT code, but for the channel's lattice and spin–orbit shift and the glass's ε∞, which are VASP's.", "check_against_measurements": {"summary": "This method failed its check, against internal photoemission from one group on 12 channels and photoemission from seven groups on silicon. Between channels, a change in the insulator's conduction edge over the channel's valence edge was 0.68 eV off (root mean square), where 0.5 was allowed and predicting no change gives 0.70. A change of insulator was 0.69 eV off for electrons, against 0.64, and 0.87 for holes, against 0.92. Without silica, both were about twice as far off as predicting no change. Against internal photoemission, the conduction edges of insulators other than silica lay 0.5 eV too low on silicon, on average, and 0.5 eV too high on germanium. Barriers for holes were 0.7 eV too high on average, and Al₂O₃'s and HfO₂'s on silicon 0.9 to 2.3 eV too high. Nine of the alloy channels weren't compared, SiGe among them. The channel's gap, which the barrier for electrons subtracts, is unchecked, as are the density, the permittivity and the bonds.", "properties": {}}, "caveats": ["The potential feels no long-range field, and it sets where the ions near the interface end up, and so the interface's dipole. Melting eight pairs again in r²SCAN moved their mean barriers by up to 0.7 eV, and the standard errors leave that out.", "A stack has a gap if r²SCAN gives it over 0.3 eV at its one k-point. The others are averaged in, and the mean is unsound if they are the majority.", "By our own rule, a cell is partly crystallised if its cations' strongest Bragg peak is over half a perfect crystal's. Glassy ones have 0.15 to 0.4 of it, and some lie between.", "The hybrid's gaps of these glasses can miss those of real films by about 2 eV either way. Silica's is 9.9 eV against a measured 8.9 (Afanas'ev and Stesmans, 2000)."], "this_stack": {"electron_barrier_ev": 2.459, "hole_barrier_ev": 3.189, "r2scan_gap_at_one_k_point_ev": 2.324}, "mean_of_all_stacks": {"electron_barrier_ev": 2.4, "hole_barrier_ev": 3.248, "percent_with_a_gap": 100.0}, "partly_crystallised": false, "strongest_bragg_peak_of_the_cations": 0.173, "mean_atom_of_the_channel_faces": {"bonds_to_insulator_anions": 2.062, "bonds_to_insulator_cations": 0.0, "bonds_along_the_face": 0.0, "share_with_under_four_bonds": 0.0}, "largest_force_left_ev_angstrom": 0.102, "quench_ps": 13.8, "structure_from_learned_potential": {"lattice_angstrom": [[10.9, 0.0, 0.0], [0.0, 10.9, 0.0], [0.0, 0.0, 32.068]], "sites_fractional": [["Ga", 0.0258, 0.0082, 0.43], ["Ga", 0.2251, 0.2345, 0.4297], ["Ga", 0.9896, 0.5133, 0.4199], ["Ga", 0.2153, 0.735, 0.4299], ["Ga", 0.5033, 0.0046, 0.4235], ["Ga", 0.7948, 0.2824, 0.4232], ["Ga", 0.5123, 0.5319, 0.4317], ["Ga", 0.7372, 0.7214, 0.4203], ["P", 0.1286, 0.3815, 0.3844], ["P", 0.3711, 0.1315, 0.3854], ["P", 0.1285, 0.8775, 0.3829], ["P", 0.3669, 0.6275, 0.3879], ["P", 0.6255, 0.3807, 0.3886], ["P", 0.8847, 0.123, 0.3837], ["P", 0.6325, 0.8791, 0.383], ["P", 0.8691, 0.6244, 0.3753], ["Ga", 0.0044, 0.2523, 0.3409], ["Ga", 0.2541, 0.0024, 0.3406], ["Ga", 0.0023, 0.7556, 0.3392], ["Ga", 0.2539, 0.5011, 0.3412], ["Ga", 0.5015, 0.2542, 0.3428], ["Ga", 0.7551, 0.004, 0.3405], ["Ga", 0.4977, 0.7533, 0.3426], ["Ga", 0.7426, 0.4933, 0.3386], ["P", 0.125, 0.125, 0.2974], ["P", 0.375, 0.375, 0.2974], ["P", 0.125, 0.625, 0.2974], ["P", 0.375, 0.875, 0.2974], ["P", 0.625, 0.125, 0.2974], ["P", 0.875, 0.375, 0.2974], ["P", 0.625, 0.625, 0.2974], ["P", 0.875, 0.875, 0.2974], ["Ga", 0.0, 0.0, 0.2549], ["Ga", 0.25, 0.25, 0.2549], ["Ga", 0.0, 0.5, 0.2549], ["Ga", 0.25, 0.75, 0.2549], ["Ga", 0.5, 0.0, 0.2549], ["Ga", 0.75, 0.25, 0.2549], ["Ga", 0.5, 0.5, 0.2549], ["Ga", 0.75, 0.75, 0.2549], ["P", 0.125, 0.375, 0.2124], ["P", 0.375, 0.125, 0.2124], ["P", 0.125, 0.875, 0.2124], ["P", 0.375, 0.625, 0.2124], ["P", 0.625, 0.375, 0.2124], ["P", 0.875, 0.125, 0.2124], ["P", 0.625, 0.875, 0.2124], ["P", 0.875, 0.625, 0.2124], ["Ga", 0.0, 0.25, 0.17], ["Ga", 0.25, 0.0, 0.17], ["Ga", 0.0, 0.75, 0.17], ["Ga", 0.25, 0.5, 0.17], ["Ga", 0.5, 0.25, 0.17], ["Ga", 0.75, 0.0, 0.17], ["Ga", 0.5, 0.75, 0.17], ["Ga", 0.75, 0.5, 0.17], ["P", 0.125, 0.125, 0.1275], ["P", 0.375, 0.375, 0.1275], ["P", 0.125, 0.625, 0.1275], ["P", 0.375, 0.875, 0.1275], ["P", 0.625, 0.125, 0.1275], ["P", 0.875, 0.375, 0.1275], ["P", 0.625, 0.625, 0.1275], ["P", 0.875, 0.875, 0.1275], ["Ga", 0.9987, 0.002, 0.0861], ["Ga", 0.2538, 0.2464, 0.0848], ["Ga", 0.0026, 0.5013, 0.0815], ["Ga", 0.2496, 0.7474, 0.0869], ["Ga", 0.5063, 0.9979, 0.0851], ["Ga", 0.7546, 0.247, 0.0851], ["Ga", 0.5035, 0.5022, 0.0846], ["Ga", 0.7562, 0.7415, 0.0822], ["P", 0.133, 0.371, 0.0401], ["P", 0.3861, 0.1261, 0.0435], ["P", 0.1339, 0.885, 0.047], ["P", 0.3715, 0.6273, 0.0446], ["P", 0.6394, 0.3779, 0.044], ["P", 0.8758, 0.1192, 0.0391], ["P", 0.6258, 0.8677, 0.042], ["P", 0.8893, 0.6282, 0.0334], ["Ga", 0.0232, 0.2286, 0.0005], ["Ga", 0.2653, 0.9948, 0.0022], ["Ga", 0.0175, 0.7914, 0.997], ["Ga", 0.2839, 0.4775, 0.0006], ["Ga", 0.5004, 0.2666, 0.0044], ["Ga", 0.76, 0.9766, 0.9992], ["Ga", 0.4621, 0.779, 0.0027], ["Ga", 0.7689, 0.4773, 0.9954], ["O", 0.9379, 0.1396, 0.8193], ["Ca", 0.6358, 0.3307, 0.6415], ["O", 0.0885, 0.481, 0.8902], ["O", 0.3124, 0.9995, 0.5126], ["Si", 0.0504, 0.6348, 0.6478], ["O", 0.6381, 0.4949, 0.5911], ["Si", 0.6292, 0.6436, 0.9381], ["Si", 0.6157, 0.6378, 0.6058], ["Ca", 0.9829, 0.2702, 0.4994], ["O", 0.9855, 0.7081, 0.5281], ["O", 0.736, 0.3937, 0.7037], ["O", 0.201, 0.426, 0.7009], ["O", 0.4681, 0.8857, 0.7351], ["O", 0.4105, 0.8811, 0.4458], ["Ca", 0.4473, 0.3391, 0.9119], ["O", 0.2209, 0.6868, 0.7628], ["Ca", 0.8717, 0.5789, 0.5728], ["O", 0.1775, 0.0696, 0.8975], ["O", 0.673, 0.9987, 0.9513], ["Ca", 0.4437, 0.1333, 0.5468], ["O", 0.387, 0.3125, 0.7366], ["O", 0.5689, 0.0841, 0.4689], ["O", 0.0158, 0.2261, 0.9361], ["O", 0.2425, 0.1625, 0.6837], ["Si", 0.2729, 0.0946, 0.6411], ["O", 0.0713, 0.8834, 0.8699], ["Si", 0.5771, 0.0335, 0.8346], ["Si", 0.0137, 0.4081, 0.855], ["Si", 0.9541, 0.2793, 0.5914], ["O", 0.1548, 0.5777, 0.619], ["O", 0.7349, 0.6965, 0.8197], ["Si", 0.0964, 0.8959, 0.6606], ["Ca", 0.4611, 0.7648, 0.6803], ["O", 0.3943, 0.0122, 0.6549], ["Si", 0.076, 0.1886, 0.8073], ["Ca", 0.2537, 0.3862, 0.6005], ["O", 0.0919, 0.2539, 0.7633], ["O", 0.2578, 0.2831, 0.9247], ["O", 0.988, 0.9654, 0.6868], ["O", 0.2456, 0.768, 0.4859], ["Si", 0.8235, 0.1199, 0.7892], ["O", 0.0697, 0.3021, 0.6219], ["O", 0.6106, 0.918, 0.6585], ["Ca", 0.1495, 0.4751, 0.7684], ["O", 0.7924, 0.1936, 0.473], ["O", 0.0413, 0.7838, 0.634], ["Si", 0.6477, 0.1219, 0.9258], ["O", 0.738, 0.7303, 0.9565], ["O", 0.2756, 0.3014, 0.4786], ["O", 0.7797, 0.8583, 0.886], ["Si", 0.4206, 0.8171, 0.5728], ["Si", 0.4317, 0.5297, 0.8447], ["Ca", 0.7692, 0.0853, 0.5841], ["Ca", 0.6531, 0.9607, 0.7251], ["O", 0.5843, 0.1365, 0.6182], ["O", 0.4722, 0.0691, 0.8034], ["Si", 0.8821, 0.2934, 0.9253], ["O", 0.4575, 0.8048, 0.5229], ["O", 0.414, 0.3918, 0.9815], ["Ca", 0.4028, 0.7931, 0.8982], ["O", 0.6199, 0.683, 0.8897], ["Si", 0.1809, 0.9813, 0.8571], ["O", 0.056, 0.6589, 0.4492], ["Ca", 0.7898, 0.6106, 0.6944], ["O", 0.0286, 0.835, 0.7531], ["O", 0.4069, 0.3802, 0.652], ["O", 0.6271, 0.6463, 0.656], ["O", 0.159, 0.0656, 0.8155], ["O", 0.3752, 0.4623, 0.8015], ["O", 0.4736, 0.6988, 0.5987], ["Si", 0.1316, 0.7475, 0.7302], ["O", 0.6099, 0.182, 0.7209], ["O", 0.0598, 0.6442, 0.7008], ["O", 0.1586, 0.1148, 0.978], ["O", 0.9505, 0.7191, 0.9144], ["O", 0.7064, 0.7139, 0.5747], ["O", 0.8989, 0.3996, 0.449], ["Ca", 0.1513, 0.014, 0.5568], ["O", 0.4177, 0.3366, 0.5458], ["O", 0.4257, 0.5216, 0.7217], ["O", 0.6247, 0.6403, 0.4529], ["O", 0.4565, 0.4694, 0.482], ["Ca", 0.4014, 0.0991, 0.735], ["O", 0.7415, 0.9894, 0.5193], ["O", 0.2887, 0.1548, 0.5958], ["Si", 0.9189, 0.9045, 0.7279], ["O", 0.4968, 0.9417, 0.5855], ["Si", 0.8364, 0.8068, 0.929], ["O", 0.6453, 0.1997, 0.5356], ["Ca", 0.1775, 0.6646, 0.5516], ["O", 0.6703, 0.5064, 0.9491], ["Si", 0.0858, 0.7818, 0.9064], ["Si", 0.4553, 0.4266, 0.7605], ["Ca", 0.0687, 0.263, 0.691], ["Ca", 0.7429, 0.493, 0.8287], ["O", 0.5599, 0.2109, 0.953], ["Ca", 0.3796, 0.8205, 0.7933], ["Si", 0.3453, 0.4068, 0.6956], ["O", 0.2767, 0.829, 0.5778], ["O", 0.196, 0.6899, 0.8913], ["Si", 0.1643, 0.1775, 0.9301], ["O", 0.4305, 0.6729, 0.8379], ["O", 0.5793, 0.1036, 0.8807], ["O", 0.8896, 0.8924, 0.9685], ["O", 0.8608, 0.0278, 0.7507], ["O", 0.333, 0.4987, 0.8832], ["O", 0.1012, 0.2905, 0.8443], ["O", 0.0989, 0.1435, 0.4532], ["Si", 0.6837, 0.7792, 0.8557], ["O", 0.5758, 0.8829, 0.8456], ["O", 0.0197, 0.9011, 0.4756], ["Si", 0.5288, 0.0072, 0.6314], ["O", 0.8732, 0.3631, 0.9701], ["O", 0.5509, 0.4533, 0.858], ["O", 0.4981, 0.6864, 0.9558], ["O", 0.9156, 0.5792, 0.6409], ["O", 0.158, 0.9966, 0.6309], ["O", 0.9778, 0.1527, 0.5619], ["O", 0.9343, 0.3884, 0.5562], ["O", 0.8274, 0.2557, 0.6174], ["Si", 0.6819, 0.3009, 0.7378], ["Si", 0.3423, 0.4025, 0.5078], ["O", 0.5982, 0.3964, 0.77], ["O", 0.7862, 0.2553, 0.772], ["Si", 0.2093, 0.5464, 0.9069], ["O", 0.1965, 0.8383, 0.6943], ["O", 0.7774, 0.193, 0.9183], ["O", 0.9716, 0.4801, 0.8145], ["O", 0.8314, 0.757, 0.467], ["O", 0.8078, 0.8155, 0.7178], ["Si", 0.6895, 0.1114, 0.4972], ["Ca", 0.672, 0.7976, 0.5123], ["Si", 0.3523, 0.8724, 0.4917], ["O", 0.3055, 0.9085, 0.853], ["Si", 0.9749, 0.7589, 0.481], ["O", 0.7123, 0.0525, 0.8127], ["O", 0.8872, 0.3702, 0.8817], ["O", 0.2429, 0.486, 0.5311], ["Ca", 0.6074, 0.3997, 0.5305], ["O", 0.215, 0.5513, 0.9561], ["O", 0.1229, 0.824, 0.9531], ["O", 0.3709, 0.894, 0.9743]]}, "structure_after_r2scan": {"lattice_angstrom": [[10.9, 0.0, 0.0], [0.0, 10.9, 0.0], [0.0, 0.0, 32.068]], "sites_fractional": [["Ga", 0.0177, 0.001, 0.4282], ["Ga", 0.2148, 0.2313, 0.4283], ["Ga", 0.9858, 0.5069, 0.419], ["Ga", 0.2099, 0.7305, 0.4295], ["Ga", 0.4981, 0.0011, 0.4229], ["Ga", 0.7915, 0.2758, 0.4236], ["Ga", 0.5035, 0.5246, 0.4303], ["Ga", 0.7309, 0.7137, 0.4204], ["P", 0.1242, 0.3783, 0.3826], ["P", 0.367, 0.1303, 0.3854], ["P", 0.1264, 0.8736, 0.3822], ["P", 0.3618, 0.6254, 0.387], ["P", 0.6233, 0.3766, 0.3885], ["P", 0.8804, 0.1194, 0.3828], ["P", 0.6301, 0.8758, 0.3835], ["P", 0.866, 0.6219, 0.375], ["Ga", 0.0006, 0.2491, 0.3402], ["Ga", 0.252, 0.0007, 0.3405], ["Ga", 0.0001, 0.7529, 0.339], ["Ga", 0.2511, 0.4989, 0.3405], ["Ga", 0.4994, 0.2518, 0.3428], ["Ga", 0.7515, 0.0007, 0.3401], ["Ga", 0.4956, 0.751, 0.3427], ["Ga", 0.74, 0.4904, 0.3386], ["P", 0.125, 0.125, 0.2974], ["P", 0.375, 0.375, 0.2974], ["P", 0.125, 0.625, 0.2974], ["P", 0.375, 0.875, 0.2974], ["P", 0.625, 0.125, 0.2974], ["P", 0.875, 0.375, 0.2974], ["P", 0.625, 0.625, 0.2974], ["P", 0.875, 0.875, 0.2974], ["Ga", 0.0, 0.0, 0.2549], ["Ga", 0.25, 0.25, 0.2549], ["Ga", 0.0, 0.5, 0.2549], ["Ga", 0.25, 0.75, 0.2549], ["Ga", 0.5, 0.0, 0.2549], ["Ga", 0.75, 0.25, 0.2549], ["Ga", 0.5, 0.5, 0.2549], ["Ga", 0.75, 0.75, 0.2549], ["P", 0.125, 0.375, 0.2124], ["P", 0.375, 0.125, 0.2124], ["P", 0.125, 0.875, 0.2124], ["P", 0.375, 0.625, 0.2124], ["P", 0.625, 0.375, 0.2124], ["P", 0.875, 0.125, 0.2124], ["P", 0.625, 0.875, 0.2124], ["P", 0.875, 0.625, 0.2124], ["Ga", 0.0, 0.25, 0.17], ["Ga", 0.25, 0.0, 0.17], ["Ga", 0.0, 0.75, 0.17], ["Ga", 0.25, 0.5, 0.17], ["Ga", 0.5, 0.25, 0.17], ["Ga", 0.75, 0.0, 0.17], ["Ga", 0.5, 0.75, 0.17], ["Ga", 0.75, 0.5, 0.17], ["P", 0.125, 0.125, 0.1275], ["P", 0.375, 0.375, 0.1275], ["P", 0.125, 0.625, 0.1275], ["P", 0.375, 0.875, 0.1275], ["P", 0.625, 0.125, 0.1275], ["P", 0.875, 0.375, 0.1275], ["P", 0.625, 0.625, 0.1275], ["P", 0.875, 0.875, 0.1275], ["Ga", 0.9975, 0.0021, 0.0863], ["Ga", 0.2519, 0.2471, 0.0847], ["Ga", 0.0012, 0.5019, 0.0818], ["Ga", 0.2502, 0.7471, 0.0866], ["Ga", 0.5042, 0.998, 0.0851], ["Ga", 0.7528, 0.2473, 0.0855], ["Ga", 0.5013, 0.5032, 0.0845], ["Ga", 0.7544, 0.7421, 0.0823], ["P", 0.1278, 0.3694, 0.04], ["P", 0.3819, 0.1248, 0.0429], ["P", 0.1308, 0.883, 0.0469], ["P", 0.3687, 0.6254, 0.0428], ["P", 0.6354, 0.3766, 0.0443], ["P", 0.8693, 0.1159, 0.0397], ["P", 0.6191, 0.8637, 0.0416], ["P", 0.8863, 0.6281, 0.0331], ["Ga", 0.0132, 0.2271, 0.0016], ["Ga", 0.2606, 0.9918, 0.0018], ["Ga", 0.0108, 0.7923, 0.9968], ["Ga", 0.2738, 0.4768, 0.9993], ["Ga", 0.494, 0.2689, 0.0044], ["Ga", 0.7508, 0.9752, 0.9994], ["Ga", 0.4599, 0.7744, 0.9995], ["Ga", 0.7658, 0.4751, 0.9965], ["O", 0.9256, 0.1343, 0.8198], ["Ca", 0.6216, 0.317, 0.6419], ["O", 0.0659, 0.4872, 0.8921], ["O", 0.3072, 0.9953, 0.5126], ["Si", 0.0401, 0.624, 0.6481], ["O", 0.5994, 0.4702, 0.5917], ["Si", 0.6304, 0.6377, 0.9362], ["Si", 0.5967, 0.6149, 0.604], ["Ca", 0.9869, 0.2646, 0.4983], ["O", 0.9834, 0.7026, 0.5277], ["O", 0.7183, 0.3822, 0.7036], ["O", 0.19, 0.4192, 0.7027], ["O", 0.4559, 0.8707, 0.7362], ["O", 0.4065, 0.8778, 0.4458], ["Ca", 0.4263, 0.3377, 0.9132], ["O", 0.2105, 0.6744, 0.7634], ["Ca", 0.8729, 0.5707, 0.5709], ["O", 0.1903, 0.0783, 0.8983], ["O", 0.6569, 0.9953, 0.9526], ["Ca", 0.442, 0.1195, 0.5496], ["O", 0.3717, 0.3047, 0.7392], ["O", 0.5636, 0.0891, 0.4661], ["O", 0.002, 0.2133, 0.935], ["O", 0.2328, 0.152, 0.685], ["Si", 0.263, 0.0833, 0.6423], ["O", 0.0634, 0.8973, 0.8719], ["Si", 0.5661, 0.0265, 0.8361], ["Si", 0.9924, 0.4113, 0.8571], ["Si", 0.9471, 0.2704, 0.5909], ["O", 0.144, 0.5662, 0.6192], ["O", 0.7247, 0.713, 0.815], ["Si", 0.0855, 0.8844, 0.662], ["Ca", 0.4544, 0.7512, 0.681], ["O", 0.3854, 0.0014, 0.6553], ["Si", 0.0603, 0.1918, 0.8086], ["Ca", 0.2449, 0.3751, 0.6004], ["O", 0.0745, 0.2557, 0.7643], ["O", 0.234, 0.2966, 0.9299], ["O", 0.9743, 0.949, 0.6879], ["O", 0.2394, 0.7642, 0.4853], ["Si", 0.8124, 0.107, 0.7897], ["O", 0.061, 0.2904, 0.6225], ["O", 0.6013, 0.9079, 0.6614], ["Ca", 0.1353, 0.4682, 0.7706], ["O", 0.7924, 0.1829, 0.4726], ["O", 0.0345, 0.773, 0.634], ["Si", 0.633, 0.1187, 0.9268], ["O", 0.7318, 0.7298, 0.9563], ["O", 0.2314, 0.3169, 0.4772], ["O", 0.7702, 0.8634, 0.8865], ["Si", 0.4126, 0.8077, 0.5729], ["Si", 0.4155, 0.5267, 0.8464], ["Ca", 0.7617, 0.0793, 0.582], ["Ca", 0.6409, 0.9453, 0.7285], ["O", 0.5751, 0.1232, 0.6174], ["O", 0.4637, 0.0584, 0.8034], ["Si", 0.8706, 0.286, 0.9269], ["O", 0.4497, 0.799, 0.5229], ["O", 0.4086, 0.3955, 0.9817], ["Ca", 0.3862, 0.8015, 0.9005], ["O", 0.6458, 0.6617, 0.8862], ["Si", 0.1763, 0.9896, 0.858], ["O", 0.0518, 0.6526, 0.4482], ["Ca", 0.7753, 0.5971, 0.6933], ["O", 0.0159, 0.819, 0.7542], ["O", 0.3926, 0.3641, 0.6535], ["O", 0.6155, 0.6319, 0.6536], ["O", 0.1511, 0.0752, 0.8172], ["O", 0.3656, 0.4651, 0.8015], ["O", 0.4587, 0.685, 0.5975], ["Si", 0.1205, 0.735, 0.731], ["O", 0.5921, 0.1714, 0.7208], ["O", 0.0498, 0.6329, 0.7009], ["O", 0.15, 0.1122, 0.9789], ["O", 0.9417, 0.7244, 0.9132], ["O", 0.6907, 0.679, 0.5708], ["O", 0.8965, 0.3924, 0.448], ["Ca", 0.1455, 0.0085, 0.5577], ["O", 0.4009, 0.314, 0.5398], ["O", 0.4188, 0.5105, 0.7215], ["O", 0.615, 0.6332, 0.4519], ["O", 0.4399, 0.4561, 0.4786], ["Ca", 0.3914, 0.0906, 0.7359], ["O", 0.7253, 0.9793, 0.5178], ["O", 0.28, 0.143, 0.5969], ["Si", 0.9057, 0.8875, 0.7291], ["O", 0.4939, 0.9264, 0.5872], ["Si", 0.8279, 0.81, 0.9292], ["O", 0.6406, 0.1936, 0.5347], ["Ca", 0.1721, 0.6599, 0.5531], ["O", 0.6676, 0.5021, 0.9502], ["Si", 0.0761, 0.7885, 0.9061], ["Si", 0.4445, 0.4188, 0.7616], ["Ca", 0.0604, 0.2574, 0.6915], ["Ca", 0.725, 0.5112, 0.8337], ["O", 0.5428, 0.2086, 0.9523], ["Ca", 0.3679, 0.8088, 0.7944], ["Si", 0.3335, 0.3961, 0.6971], ["O", 0.2692, 0.8262, 0.5777], ["O", 0.1814, 0.6927, 0.8899], ["Si", 0.1537, 0.1791, 0.9321], ["O", 0.4224, 0.6707, 0.8427], ["O", 0.5675, 0.1006, 0.8811], ["O", 0.8817, 0.8948, 0.9684], ["O", 0.8498, 0.0101, 0.7527], ["O", 0.3075, 0.4922, 0.881], ["O", 0.0826, 0.2967, 0.8448], ["O", 0.0939, 0.1339, 0.4509], ["Si", 0.6799, 0.7814, 0.8553], ["O", 0.5626, 0.8775, 0.8498], ["O", 0.0085, 0.8925, 0.473], ["Si", 0.5215, 0.9949, 0.6329], ["O", 0.8689, 0.3556, 0.9719], ["O", 0.5321, 0.4485, 0.8606], ["O", 0.4971, 0.6873, 0.9501], ["O", 0.9048, 0.5704, 0.6402], ["O", 0.1467, 0.9866, 0.6326], ["O", 0.9718, 0.1442, 0.5613], ["O", 0.9346, 0.3804, 0.5558], ["O", 0.8174, 0.2487, 0.6153], ["Si", 0.667, 0.2886, 0.7381], ["Si", 0.3252, 0.396, 0.5061], ["O", 0.5856, 0.3829, 0.7713], ["O", 0.7742, 0.2377, 0.7697], ["Si", 0.1914, 0.549, 0.9067], ["O", 0.1851, 0.8276, 0.6958], ["O", 0.7642, 0.1873, 0.9208], ["O", 0.9465, 0.4826, 0.817], ["O", 0.8249, 0.7393, 0.4679], ["O", 0.7946, 0.7996, 0.7181], ["Si", 0.6831, 0.1059, 0.4958], ["Ca", 0.6624, 0.7835, 0.5111], ["Si", 0.3461, 0.8683, 0.4914], ["O", 0.2951, 0.9091, 0.8516], ["Si", 0.9694, 0.75, 0.4803], ["O", 0.7018, 0.0411, 0.8141], ["O", 0.8702, 0.3664, 0.8841], ["O", 0.244, 0.4852, 0.5344], ["Ca", 0.5889, 0.3902, 0.5285], ["O", 0.2069, 0.5588, 0.9556], ["O", 0.115, 0.8283, 0.9527], ["O", 0.3651, 0.8906, 0.9725]]}, "definitions": "The barrier for holes is the channel's valence edge less the insulator's, and that for electrons is the insulator's conduction edge less the channel's. By our own rule, the glass's valence edge passes over one filled level for every 20 anions, which in oxides usually puts it 0.2 to 0.7 eV under the highest, and with nitrogen can put it further. Its conduction edge passes over up to as many empty levels that are spread over fewer than ten atoms.", "run_times": ["r²SCAN and HSE06 on the channel's crystal in our DFT code (8 atoms): 15 s on 16 vCPUs (AMD EPYC).", "melt, quench and vibrations of the glass with PET-MAD, 6 runs (117 atoms): 1,856 to 2,880 s each on 4 vCPUs (AMD EPYC).", "r²SCAN relaxation of the glass in our DFT code, 6 runs (117 atoms): 149 to 402 s each on 16 vCPUs (AMD EPYC).", "levels of the glass in our DFT code, once with HSE06 and twice with dielectric-dependent PBE0, 6 runs (117 atoms): 276 to 575 s each on 16 vCPUs (AMD EPYC).", "melt and quench of the insulator on the channel with PET-MAD, 10 runs (230 atoms): 533 to 1,181 s each on 16 vCPUs (AMD EPYC, Intel Xeon).", "r²SCAN relaxation of the stack in our DFT code, 10 runs (230 atoms): 179 to 466 s each on 16 vCPUs (Intel Xeon)."]}